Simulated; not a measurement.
{"formula": "Cu2Au4AlSn", "space_group": "R-3m", "property": "orbital make-up of the electronic states", "method": {"name": "r²SCAN, with Löwdin's projections of the states", "program": "our DFT code", "known_error": "In our tests on 61 crystals, our DFT code and VASP agreed within 0.05 eV on a centre and 1 point on a share nine times in ten, but another choice of orbitals often changes a share by 10 to 60% of itself, and typically moves a centre by 0.1 eV, or by 0.3 for an early metal's d and 0.7 for a metal's p."}, "notes": ["Our DFT code projects the states on free atoms' orbitals, made orthogonal by Löwdin's method, and our own script averages over energy, so counts and shares are approximate.", "A shell's centre is the mean energy of the middle 80% of its filled states, over all its element's atoms, and its marks are the means around their 10% and 90% points. Its count includes its share of the bonds, so a formally empty shell has one too.", "Energies are from the Fermi level, and states are counted down to −12 eV, or −17 for Al 3p, Sn 5s and Sn 5p. A shell may have gaps between its marks, so its centre is a mean and needn't be a level. Weight in a distant band can pull a mark far out, and the centre too.", "Densities of states are of both spins, and are converged to about 5%, except beside narrow peaks and in dips. Those at the Fermi level are averaged over about 0.1 eV, so beside a steep edge they take in its tail.", "The rest of the states lies in shells that aren't named, such as most elements' outer s, or in no orbital, as between the atoms. Most metals' empty p shells aren't projected on, so their neighbours' counts and shares take in part of that weight.", "These states are calculated without spin–orbit coupling, which would split Au 5d and Sn 5p."], "structure": {"cell": {"a": 4.469, "c": 22.81}, "sites": [["Cu", "6c", 0, 0, 0.2515], ["Au", "6c", 0, 0, 0.1143], ["Au", "6c", 0, 0, 0.3687], ["Al", "3a", 0, 0, 0], ["Sn", "3b", 0, 0, 0.5]], "relaxed_in": "r²SCAN", "starting_structure": "a calculated one from the Alexandria database"}, "values": {"filled_shells": {"Cu 3d": {"electrons_per_atom": 9.8, "centre_eV": -2.72, "lower_mark_eV": -4.4, "upper_mark_eV": -2.1}, "Au 5d": {"electrons_per_atom": 9.7, "centre_eV": -5.36, "lower_mark_eV": -6.8, "upper_mark_eV": -3.3}, "Al 3p": {"electrons_per_atom": 2.6, "centre_eV": -4.6, "lower_mark_eV": -7.9, "upper_mark_eV": -0.8}, "Sn 5s": {"electrons_per_atom": 1.7, "centre_eV": -7.65, "lower_mark_eV": -10.4, "upper_mark_eV": -1.3}, "Sn 5p": {"electrons_per_atom": 3.1, "centre_eV": -4.15, "lower_mark_eV": -7.5, "upper_mark_eV": -0.7}}, "states_at_the_fermi_level_per_eV_per_atom": 0.25, "mean_states_per_eV_per_atom_in_ranges_from_the_fermi_level": {"−1.5 to 0 eV": 0.31, "−0.3 to 0 eV": 0.27, "0 to 0.3 eV": 0.24, "0 to 1.5 eV": 0.25}, "shares_at_the_fermi_level_percent": {"Sn 5p": 20, "Al 3p": 15, "Au 5d": 14, "Cu 3d": 9, "Sn 5s": 6, "the rest": 37}, "states_at_the_fermi_level_per_eV_per_atom_of_its_element": {"Cu 3d": 0.086, "Au 5d": 0.072, "Al 3p": 0.29, "Sn 5s": 0.13, "Sn 5p": 0.39}}, "ground_state": {"method": "r²SCAN", "program": "our DFT code", "energy_above_hull_meV_per_atom": 71, "magnetic_order": "none"}, "notes_on_the_results": {"notes": ["Within 1.5 eV of the Fermi level the density of states, per eV and atom and averaged over about 0.1 eV, is highest (0.41) at the lower end of that range. Within 1.5 eV of the Fermi level it is lowest (0.23) at +0.30 eV."]}, "run_times": {"this_property": ["Our DFT code, r²SCAN single point with density of states (8 atoms, 9×9×9 k-mesh, 17×17×17 k-mesh for the density of states): 28 s on 16 vCPUs (AMD EPYC)."]}}